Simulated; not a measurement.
{"title": "Diffusion of Pd through NbC, by Nb vacancies", "series": ["Guests in NbC, on the Nb site", "Pd in conducting carbides, on a metal's site"], "method": "Plane-wave PAW DFT in our DFT code, in a neutral periodic cell of the ideal crystal, of fixed size, at 0 K, with no zero-point energy or spin–orbit coupling. The learned potentials PET-MAD-S 1.6 and PET-OMat-S 1.0 proposed starting structures, and give none of the values. r²SCAN relaxed them with quicker settings: a 2×2×2 k-mesh, a smearing of 0.2 eV, coarser grids, larger cores for a host's late metals, and plane waves that fade out around 390 eV. r²SCAN's energies are single points at those structures, on a 5×5×5 mesh (interpolated from a coarser one) with that cutoff at 390 eV and a search for lower electronic and magnetic states, and are extrapolated from a smearing of 0.1 eV to none. PBEsol, RPBE and optB86b-vdW gave single points on the coarse mesh, with spin only where r²SCAN has moments and with those structures stretched to each one's own lattice, and take r²SCAN's correction for the mesh.", "search": "As the barrier was high, each potential led a search of its own. In the one that is kept, the potential found 28 forms and tried 214 paths between them. Over both, r²SCAN made 40 relaxations, screened the saddles that could matter by single points, and made 31 climbing-image elastic bands, from bent starts. No saddle's vibrations were calculated. The search allows one vacancy, within 5.8 Å of the guest, and at most one host atom on a wrong site, so it leaves out clusters of vacancies. This is diffusion through the perfect lattice, while in a real film grain boundaries are often much faster.", "definitions": "The migration barrier is the highest saddle of the lowest path found on which the guest can travel without end, over the defect's lowest form. The pair has to travel as a whole, so the vacancy must also get round the guest, or leave it and come back. A binding energy is positive where the two attract. The activation energies are the highest saddle over the lone guest on its site, with and without the cost of making the vacancy, and hold at low temperature while few guests are paired. But where a vacancy costs less than the binding energy, most guests on these sites are paired in equilibrium, so the one with equilibrium vacancies counts from the pair, and equals the migration barrier. Clusters aren't allowed for. A guest that prefers another sort of site has to pay that difference too. A removed host atom goes to a reservoir at either of two limits. Each is where the host meets that pure element (body-centred cubic Nb; diamond) or, if that comes first, where the other element's vacancies cost nothing. Each method has its own limits, which are named as in r²SCAN. These are outer bounds, which ignore antisites, the host's other compounds and any that the guest would form. A relaxation volume is by how much the defect would swell a free crystal, and directions are on the conventional cell's three axes.", "known_errors": "Against measurements, the main method's activation energies with equilibrium vacancies, taken at a pure element's chemical potential or midway between the two and not at these records' narrower limits, were 51% off on average (2.25 eV, and at worst 101% too high, for Mo in MoSi₂) for 10 cases in TiC, ZrC, NbC, NiAl, MoSi₂, TiSi₂, CoSi₂ and TiN, and 9 were too high. That misses our mark for the values. The other functionals erred alike. The cell's size and the search's limits explain a part. The rest, which wasn't tested, is probably that real samples are off stoichiometry, and diffuse by clusters of defects or along boundaries. So diffusion in a real film may be many decades faster. The barrier wasn't checked apart from the other terms. In tests, a final mesh 1.6 times as dense moved 9 barriers by 0.01 eV on average (0.4% of their size, and 0.03 eV at most), and 21 vacancies' formation energies by 0.03 eV on average (1.4% of their size, and 0.13 eV at most). Cells of twice the size moved 14 barriers by 0.09 eV on average (3.0% of their size, and 0.39 eV at most), and 12 vacancies' formation energies by 0.07 eV on average (2.3% of their size, and 0.29 eV at most). VASP in our DFT code's place moved 7 barriers by 0.01 eV on average (0.3% of their size, and 0.02 eV at most), and 4 vacancies' formation energies by 0.01 eV on average (0.3% of their size, and 0.02 eV at most). The search can miss a lower path or form. Of 53 routes that a test searched again, twice as hard and with other potentials, 4 ended with a saddle or a resting form over 0.1 eV lower, and 2 with one that much higher, by up to 23% of the barrier. Binding energies are less sure in proportion. The denser mesh moved 7 of them by 0.03 eV on average (9% of their size, and 0.06 eV at most), and the larger cells moved 10 by 0.04 eV (10%, and 0.14 eV at most).", "host": {"name": "NbC", "structure": "rock salt", "space_group": "Fm-3m (225)", "r²SCAN lattice constants, Å": [4.482, 4.482, 4.482], "r²SCAN bulk modulus, GPa": 311, "supercell": "128 sites, at least 12.68 Å from their images", "formation energy, eV per atom": {"r²SCAN": -0.69, "PBEsol": -0.63, "RPBE": -0.61, "optB86b-vdW": -0.65}, "r²SCAN mean Bader charges, e": {"Nb": 1.85, "C": -1.85}, "r²SCAN chemical potentials, in eV from the pure elements'": {"Nb-rich (where C vacancies cost nothing)": {"Nb": -1.32, "C": -0.06}, "C-rich": {"Nb": -1.38, "C": 0.0}}}, "values": {"migration barrier, eV": {"r²SCAN": 3.67, "PBEsol": 3.85, "RPBE": 3.43, "optB86b-vdW": 3.76}, "vacancy's formation energy, eV": {"against pure Nb": {"r²SCAN": 4.43, "PBEsol": 4.94, "RPBE": 4.22, "optB86b-vdW": 4.68}, "Nb-rich (where C vacancies cost nothing)": {"r²SCAN": 3.11, "optB86b-vdW": 3.5}, "C-rich": {"r²SCAN": 3.04, "optB86b-vdW": 3.38}}, "activation energy with equilibrium vacancies, eV": {"Nb-rich (where C vacancies cost nothing)": {"r²SCAN": 6.66, "optB86b-vdW": 7.17}, "C-rich": {"r²SCAN": 6.6, "optB86b-vdW": 7.04}}, "binding energy of the lowest pair, eV": {"r²SCAN": 0.11, "PBEsol": 0.1, "RPBE": 0.09, "optB86b-vdW": 0.1}, "activation energy at a fixed concentration of vacancies, eV": {"r²SCAN": 3.55, "PBEsol": 3.75, "RPBE": 3.34, "optB86b-vdW": 3.67}, "r²SCAN binding energy of a pair 5.49 Å apart, partly with the quicker settings, eV": -0.12, "the path's highest hop that moves the guest": {"note": "Only converged hops that the travel needs count here, and not any that merely lead to its start, so the printed path can have a higher one.", "in which": "the guest moves 2.05 Å", "its top over the lowest pair, eV": {"r²SCAN": 0.96, "PBEsol": 1.16, "RPBE": 0.93, "optB86b-vdW": 1.09}}, "directions": "That barrier is for travel in all three dimensions.", "agreement": "r²SCAN, PBEsol, RPBE and optB86b-vdW put the migration barrier from 3.43 to 3.85 eV, a spread of 11% of r²SCAN's value."}, "rates": {"about": "Each is log₁₀ of a rate in s⁻¹, as ν exp(−E/kT) with that functional's energy. ν is 3.9 THz, the frequency in a sine-shaped well of the limiting hop's r²SCAN height, length and mass. That leaves out the entropy and the number of equivalent hops, which can add two or more decades, and an error of 0.1 eV is 0.75 decades at 400 °C.", "one pair's passages over the highest saddle": {"100 °C": {"r²SCAN": -37.0, "PBEsol": -39.4, "RPBE": -33.8, "optB86b-vdW": -38.2}, "400 °C": {"r²SCAN": -14.9, "PBEsol": -16.2, "RPBE": -13.1, "optB86b-vdW": -15.6}, "800 °C": {"r²SCAN": -4.6, "PBEsol": -5.5, "RPBE": -3.5, "optB86b-vdW": -5.1}}}, "the lowest form, in r²SCAN": {"form": "The guest is on a site of Nb, 0.05 Å from its centre. Empty site: Nb (4.4 Å from the guest).", "guest's nearest atoms' distances, Å": {"C": [2.17, 2.28, 2.28, 2.28, 2.28, 2.29]}, "guest's Bader charge, e": 0.46, "guest's Bader volume, Å³": 12.9, "guest's moment, μB": 0.0, "relaxation volume, Å³": -2.9, "atoms around the guest (x y z from it, Å)": "C 2.17 0.00 -0.01; C -0.05 -0.01 2.28; C -0.05 2.28 -0.01; C -0.05 -2.28 -0.01; C -0.05 -0.01 -2.28; C -2.29 -0.01 -0.01; Nb 2.25 2.20 -0.01; Nb -0.05 2.22 2.22; Nb 2.25 -0.01 2.20; Nb 2.25 -2.21 -0.01; Nb 2.25 -0.01 -2.21; Nb -0.05 -2.24 2.24; Nb -0.05 2.24 -2.24; Nb -0.04 -2.24 -2.24; Nb -2.29 0.01 2.22; Nb -2.29 2.22 0.01; Nb -2.28 -2.24 -0.01; Nb -2.28 -0.01 -2.24"}, "the highest saddle, in r²SCAN": {"on a hop in which": "an atom of Nb moves 3.22 Å and an atom of C moves 1.53 Å", "guest's nearest atoms' distances, Å": {"C": [2.05, 2.1, 2.38, 2.4]}, "guest's Bader charge, e": -0.08, "guest's Bader volume, Å³": 15.3, "guest's moment, μB": 0.0, "relaxation volume, Å³": 5.3, "atoms around the guest (x y z from it, Å)": "C -0.01 2.01 0.37; C -0.01 -2.02 -0.58; C 2.28 0.34 -0.57; C -2.30 0.34 -0.57; Nb -0.01 -2.06 1.76; C -0.01 2.75 -0.71; C -0.01 0.36 -2.85; Nb 0.00 1.61 2.38; Nb 2.21 -1.86 -0.56; Nb 2.43 0.29 1.64; Nb -2.22 -1.86 -0.54; Nb -2.45 0.30 1.64; Nb -0.01 -1.85 -2.82; C 2.24 -1.91 1.67; C -2.25 -1.91 1.67"}, "path": {"about": "Energies here are r²SCAN's with the quicker settings, over form A, which is the lowest with the final ones. These hops can be repeated without end, and each round advances the guest by 1.58 Å along [0 1 -1] on average.", "forms": {"A": {"energy, eV": 0.0, "form": "The guest is on a site of Nb, 0.05 Å from its centre. Empty site: Nb (4.4 Å from the guest)."}, "B": {"energy, eV": 0.19, "form": "The guest is on a site of Nb, 0.29 Å from its centre. Empty or shared sites: C (2.0 Å from the guest), Nb (4.2 Å from the guest). An atom of C (3.8 Å from the guest) lies off the sites, 1.41 Å from an atom of C."}, "C": {"energy, eV": 1.52, "form": "The guest lies off the sites, 1.1 Å from the nearest. Empty or shared sites: Nb (1.1 Å from the guest), C (1.3 Å from the guest), Nb (3.5 Å from the guest). An atom of C (1.9 Å from the guest) lies off the sites, 1.4 Å from an atom of C."}, "D": {"energy, eV": 0.43, "form": "The guest lies off the sites, 0.86 Å from the nearest. Empty or shared sites: Nb (0.9 Å from the guest), C (1.4 Å from the guest), Nb (2.7 Å from the guest). An atom of C (2.1 Å from the guest) lies off the sites, 1.4 Å from an atom of C."}, "E": {"energy, eV": 0.29, "form": "The guest is on a site of Nb, 0.16 Å from its centre. Empty or shared sites: C (2.2 Å from the guest), Nb (3.2 Å from the guest). An atom of C (2.8 Å from the guest) lies off the sites, 1.33 Å from an atom of C."}, "F": {"energy, eV": 0.23, "form": "The guest is on a site of Nb, 0.18 Å from its centre. Empty or shared sites: C (2.1 Å from the guest), Nb (3.0 Å from the guest). An atom of C (3.2 Å from the guest) lies off the sites, 1.46 Å from an atom of C."}, "G": {"energy, eV": 0.56, "form": "The guest is on a site of Nb, 0.23 Å from its centre. Empty or shared sites: C (2.0 Å from the guest), Nb (3.0 Å from the guest). An atom of C (3.8 Å from the guest) lies off the sites, 1.48 Å from an atom of C."}, "H": {"energy, eV": 0.41, "form": "The guest is on a site of Nb, 0.19 Å from its centre. Empty or shared sites: C (2.0 Å from the guest), Nb (3.0 Å from the guest). An atom of C (3.5 Å from the guest) lies off the sites, 1.4 Å from an atom of C."}, "I": {"energy, eV": 0.56, "form": "The guest lies off the sites, 1.11 Å from the nearest. Empty or shared sites: C (1.1 Å from the guest), Nb (1.5 Å from the guest), Nb (1.9 Å from the guest). An atom of C (2.1 Å from the guest) lies off the sites, 1.42 Å from an atom of C."}, "J": {"energy, eV": 1.06, "form": "The guest lies off the sites, 1.21 Å from the nearest. Empty or shared sites: C (1.2 Å from the guest), Nb (1.2 Å from the guest), Nb (2.1 Å from the guest). An atom of C (2.0 Å from the guest) lies off the sites, 1.38 Å from an atom of C."}, "K": {"energy, eV": 0.34, "form": "The guest is on a site of Nb, 0.56 Å from its centre. Empty site: Nb (2.6 Å from the guest)."}}, "hops": [{"from": "A", "to": "B", "in which": "an atom of C moves 2.06 Å", "top, eV": 2.39}, {"from": "B", "to": "C", "in which": "the guest moves 3.21 Å", "top, eV": 2.67}, {"from": "C", "to": "D", "in which": "an atom of Nb moves 3.22 Å and an atom of C moves 1.53 Å", "top, eV": 3.54}, {"from": "D", "to": "E", "in which": "the guest moves 0.77 Å", "top, eV": 0.46}, {"from": "E", "to": "F", "in which": "an atom of C moves 0.75 Å", "top, eV": 0.63}, {"from": "F", "to": "G", "in which": "an atom of C moves 1.12 Å", "top, eV": 1.06}, {"from": "G", "to": "H", "in which": "an atom of C moves 1.12 Å", "top, eV": 0.97}, {"from": "H", "to": "I", "in which": "the guest moves 1.28 Å", "top, eV": 0.66}, {"from": "I", "to": "J", "in which": "an atom of C moves 0.58 Å and an atom of C moves 0.5 Å", "top, eV": 1.17}, {"from": "J", "to": "K", "in which": "an atom of C moves 1.78 Å", "top, eV": 2.61}, {"from": "K", "to": "K", "in which": "the guest moves 2.05 Å", "top, eV": 0.92}, {"from": "K", "to": "J", "in which": "an atom of C moves 1.78 Å", "top, eV": 2.61}, {"from": "J", "to": "I", "in which": "an atom of C moves 0.58 Å and an atom of C moves 0.5 Å", "top, eV": 1.17}, {"from": "I", "to": "H", "in which": "the guest moves 1.28 Å", "top, eV": 0.66}, {"from": "H", "to": "G", "in which": "an atom of C moves 1.12 Å", "top, eV": 0.97}, {"from": "G", "to": "F", "in which": "an atom of C moves 1.12 Å", "top, eV": 1.06}, {"from": "F", "to": "E", "in which": "an atom of C moves 0.75 Å", "top, eV": 0.63}, {"from": "E", "to": "D", "in which": "the guest moves 0.77 Å", "top, eV": 0.46}, {"from": "D", "to": "C", "in which": "an atom of Nb moves 3.22 Å and an atom of C moves 1.53 Å", "top, eV": 3.54}, {"from": "C", "to": "B", "in which": "the guest moves 3.21 Å", "top, eV": 2.67}, {"from": "B", "to": "A", "in which": "an atom of C moves 2.06 Å", "top, eV": 2.39}]}, "notes_on_the_results": {"doubts": ["In PBEsol and RPBE, unlike r²SCAN, this ideal crystal would gain by forming vacancies or its elements at any chemical potentials, so they have no values at the limits. In PBEsol that may come only from a slight distortion of the perfect supercell."]}, "run_times": ["r²SCAN relaxation of the perfect supercell, in our DFT code (128 atoms): 99 s on 16 vCPUs (AMD EPYC).", "r²SCAN single points at the full cutoff, on the fine mesh with a search for lower electronic states, and on the coarse mesh, in our DFT code, 2 runs (127 to 128 atoms): 658 to 736 s each on 16 vCPUs (AMD EPYC).", "single points in PBEsol, RPBE, optB86b-vdW, in our DFT code, 2 runs (127 to 128 atoms): 96 s each on 8 vCPUs (AMD EPYC).", "relaxations of a reference crystal or molecule in each functional, in our DFT code, 8 runs (1 to 8 atoms): 4 to 12 s each on 8 vCPUs (AMD EPYC, Intel Xeon).", "a search for forms and paths with the learned potential PET-OMat-S 1.0, which only proposes structures (127 atoms): 1,741 s on 8 vCPUs (Intel Xeon).", "a stretch of the search for the lowest path, which is many r²SCAN relaxations and elastic bands, in our DFT code, 2 runs (127 atoms): 347 to 516 s each on one H100.", "a search for forms and paths with the learned potential PET-MAD-S 1.6, which only proposes structures (127 atoms): 3,369 s on 8 vCPUs (Intel Xeon).", "r²SCAN single points at the full cutoff, on the fine mesh with a search for lower electronic states, and on the coarse mesh, in our DFT code, 4 runs (127 to 128 atoms): 30 to 33 s each on one H100.", "single points in PBEsol, RPBE, optB86b-vdW, in our DFT code, 2 runs (127 to 128 atoms): 10 to 21 s each on one H100.", "a search for single sites' forms with the learned potential PET-OMat-S 1.0, which only proposes structures, 2 runs (127 to 128 atoms): 84 to 439 s each on 4 vCPUs (AMD EPYC).", "r²SCAN relaxations of one site, in our DFT code, 2 runs (127 to 128 atoms): 90 to 807 s each on 8 vCPUs (AMD EPYC, AMD EPYC 9755)."]}